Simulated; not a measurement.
{"material": "amorphous Si₀.₉Al₀.₁N₁.₃ on 4H-SiC", "family": "amorphous insulators on GaN and silicon carbide", "design": {"channel": "4H-SiC", "host": "Si", "guest": "Al", "share": 0.1, "nitrogen": 1}, "what": "band alignment of amorphous Si₀.₉Al₀.₁N₁.₃ on 4H-SiC(0001)", "method": "The line-up is the mean of 10 stacks in r²SCAN, and the insulator's edges are the median of 6 vibrating cells in dielectric-dependent PBE0. All were quenched with the learned potential PET-MAD. The channel's edges are HSE06's, with spin–orbit coupling. The code is our DFT code, but for the channel's lattice and spin–orbit shift and the permittivity, which are VASP's. The interfaces are abrupt, with no interlayer. A stack has a gap if r²SCAN gives it over 0.3 eV at its one k-point. The others are averaged in, and the barriers are unsound if they are the majority. The optical permittivity is from r²SCAN in VASP.", "check_against_measurements": {"summary": "Barriers for holes were compared with 18 photoemission values from three groups, mostly of simple oxides on GaN. A change of insulator within one group's values was 0.63 eV off, against 1.03 eV for predicting no change, but among the metal oxides alone it was hardly better than predicting no change. Barriers for electrons failed the same check (1.6 eV off, no better than no change), and oxynitrides, the interface's own dipole and the other properties are unchecked.", "properties": {"barrier for holes": {"bar": "missed, with an error in a change of 0.63 eV, where 0.5 was allowed and predicting no change gives 1.03", "least_change_taken_as_resolved": "0.65 eV"}}, "failed": {"barrier for electrons": "an error in a change of 1.63 eV, against a bar of 0.50 and 1.60 for predicting no change"}}, "known_limit": "Against 12 measured cases on GaN and SiC, ten of this method's conduction edges were within about 0.8 eV, as often high as low. MgO's was about 3 eV too low, and that of an oxide of Al and Ti 1.5 eV too high. So a change in the barrier for electrons between insulators was no better than predicting none.", "caveats": ["By our own rule, a cell is partly crystallised if its cations' strongest Bragg peak is over half a perfect crystal's. Glassy ones have 0.15 to 0.4 of it, and some lie between.", "The hybrid's gaps of these glasses can miss those of real films by about 2 eV either way. Silica's is 9.9 eV against a measured 8.9 (Afanas'ev and Stesmans, 2000), and MgO's barriers on GaN are 2.3 eV for holes and 0.1 for electrons, against a measured 1.2 and 2.8 (Supardan and colleagues, 2019)."], "percent_of_stacks_with_a_gap": 70.0, "channel_gap_ev": 3.137, "values": {"electron_barrier_ev": 1.05, "hole_barrier_ev": 0.553, "insulator_gap_ev": 4.741, "density_g_cm3": 2.785, "optical_permittivity": 3.9}, "standard_errors_of_sampling": {"electron_barrier_ev": 0.191, "hole_barrier_ev": 0.183, "insulator_gap_ev": 0.074, "density_g_cm3": 0.034, "optical_permittivity": 0.044}, "partly_crystallised_but_counted_with_the_rest": {"stacks": "0 of 10", "cells_of_the_glass": "0 of 6"}, "definitions": "The barrier for holes is the channel's valence edge less the insulator's, and that for electrons is the insulator's conduction edge less the channel's. By our own rule, the glass's valence edge passes over one filled level for every 20 anions, which in oxides usually puts it 0.2 to 0.7 eV under the highest, and with nitrogen can put it further. Its conduction edge passes over up to as many empty levels that are spread over fewer than ten atoms.", "run_times": ["r²SCAN and HSE06 on the channel's crystal in our DFT code (8 atoms): 8 s on 16 vCPUs (Intel Xeon).", "melt, quench and vibrations of the glass with PET-MAD, 6 runs (131 atoms): 1,105 to 1,220 s each on 4 vCPUs (Intel Xeon).", "r²SCAN relaxation of the glass in our DFT code, 6 runs (131 atoms): 86 to 969 s each on 16 vCPUs (AMD EPYC, Intel Xeon).", "levels of the glass in our DFT code, once with HSE06 and twice with dielectric-dependent PBE0, 6 runs (131 atoms): 149 to 343 s each on 16 vCPUs (AMD EPYC, Intel Xeon).", "melt and quench of the insulator on the channel with PET-MAD, 10 runs (307 atoms): 644 to 2,231 s each on 16 vCPUs (AMD EPYC, Intel Xeon).", "r²SCAN relaxation of the stack in our DFT code, 10 runs (403 atoms): 124 to 511 s each on 16 vCPUs (AMD EPYC, Intel Xeon)."]}